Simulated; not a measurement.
{"formula": "C13H12ClNO", "space_group": "P2_1", "property": "spin–orbit splittings at the band edges", "method": {"name": "r²SCAN with spin–orbit coupling", "program": "dft", "known_error": "In our tests on 11 semiconductors with no atom heavier than tellurium, r²SCAN's split-off energies were typically 5% under the measured ones (in Carrier and Wei, arXiv:cond-mat/0403409), while its gaps are usually too narrow, and its spin splittings have had only one test against measurement (Sakano et al., arXiv:1205.3005)."}, "notes": ["The bands, and so the gap, were made self-consistent with spin–orbit coupling, with no atom moved.", "Coordinates of k are in the reciprocal axes of the conventional cell.", "The remaining notes are on the crystal's structure and ground state.", "In a crystal of molecules, the gap in r²SCAN+rVV10 was typically 35 to 45% narrower than by G₀W₀ in our tests."], "values": {"r²SCAN_gap_without_the_coupling_eV": 2.16, "r²SCAN_gap_with_the_coupling_eV": 2.16, "valence_top_at": "near k = (0.46, 0, −0.17)", "conduction_bottom_at": "Γ", "valence_spin_splitting_meV": 2, "conduction_spin_splitting_meV": 0, "conduction_spin_splitting_coefficient_α_eV_Å": "under 0.05"}, "structure": {"cell": {"a": 5.409, "b": 14.589, "c": 6.772, "beta": 99.85}, "sites": [["C", "2a", 0.0073, 0, 0.3166], ["C", "2a", 0.07, 0.0912, 0.0222], ["C", "2a", 0.0799, 0.9282, 0.443], ["C", "2a", 0.1381, 0.0198, 0.1572], ["C", "2a", 0.1329, 0.1777, 0.7217], ["C", "2a", 0.1993, 0.1068, 0.8641], ["C", "2a", 0.2657, 0.1897, 0.5691], ["C", "2a", 0.288, 0.8735, 0.4166], ["C", "2a", 0.3446, 0.9628, 0.1315], ["C", "2a", 0.4055, 0.0487, 0.8438], ["C", "2a", 0.4186, 0.8895, 0.2634], ["C", "2a", 0.4572, 0.5627, 0.3123], ["C", "2a", 0.4733, 0.1325, 0.5539], ["H", "2a", -0.0226, 0.222, 0.7394], ["H", "2a", 0.0186, 0.4122, 0.4345], ["H", "2a", 0.0881, 0.6346, 0.9605], ["H", "2a", 0.1497, 0.5437, 0.6657], ["H", "2a", 0.2169, 0.767, 0.8591], ["H", "2a", 0.2143, 0.2429, 0.4576], ["H", "2a", 0.3441, 0.8177, 0.5208], ["H", "2a", 0.301, 0.5177, 0.3238], ["H", "2a", 0.3888, 0.4356, 0.0448], ["H", "2a", 0.4234, 0.6452, 0.5674], ["H", "2a", 0.4243, 0.3471, 0.7594], ["H", "2a", 0.505, 0.757, 0.868], ["O", "2a", 0.3475, 0.7228, 0.8442], ["N", "2a", 0.4674, 0.98, 0.9775], ["Cl", "2a", 0.1466, 0.3381, 0.1186]], "relaxed_in": "r²SCAN+rVV10", "starting_structure": "a measured one from the Crystallography Open Database"}, "ground_state": {"method": "r²SCAN+rVV10", "program": "dft", "energy_above_hull_meV_per_atom": 159, "magnetic_order": "none"}, "notes_on_the_results": {"notes": ["Without the coupling, neither edge is a threefold level that lies clear of the other bands, so no split-off energy is given.", "Spins at the valence edge: the band's two branches lie 2.1 meV apart. The edge lies 0.172 Å⁻¹ from the zone-boundary point k = (0.5, 0, 0), where time reversal makes them meet, and 3.1 meV higher than the band there. That is more than the splitting, so the edge has been moved by something else, and no linear coefficient describes it.", "Spins at the conduction edge: the band's two branches lie within 1 meV of each other. Near Γ they have no splitting that is linear in k, or one with a coefficient under 0.05 eV Å.", "The remaining notes are on the crystal's structure and ground state.", "Its volume ends 5% smaller than in the measured structure from which it began. The calculation leaves out thermal and zero-point expansion."]}, "run_times": {"this_property": ["r²SCAN single point, 2 runs (56 atoms): 10 s (20 k-points) and 18 s (80 k-points) on 16 vCPUs (AMD EPYC).", "r²SCAN single point with band energies, 2 runs (56 atoms, 20 k-points): 11 s (bands at 21 k-points) and 21 s (bands at 55 k-points) on 16 vCPUs (AMD EPYC).", "r²SCAN+SOC single point with band energies (56 atoms, 20 k-points, with a search for the band edges over many further k-points): 95 s on 16 vCPUs (AMD EPYC).", "Together these used 41 vCPU-minutes."]}}